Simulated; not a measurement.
{"formula": "Rh2MnIn", "space_group": "P4/mmm", "property": "magnetic ground state among collinear orders", "method": {"name": "r²SCAN", "program": "dft", "known_error": "On metals of V to Ni other than oxides and halides in our tests, it told rightly whether a magnet has a net moment or is an antiferromagnet in 82 of 96, made strong magnets' net moments 14% too large on average, and gave moments to 13 of 22 that have no magnetic order. Its competing phases and elements may have used any of our builds. Put on one zero, their energies agreed within 0.13 meV per atom in nine of ten, but about one magnetic run in fifty ended in another state."}, "notes": ["The moments are spins alone, and a site's is that within a sphere whose radius is about 0.4 of its atom's shortest bond.", "The polarisation is averaged over about 0.1 eV.", "Moments that are too large can reverse the polarisation's sign, as they do in iron.", "In our tests r²SCAN made most magnetic metals' net moments too large, a few by over half. A weak moment can be several times too large, and even a large one may not be real."], "caution": "Some of these results are doubtful; see the notes after them.", "structure": {"cell": {"a": 4.402, "c": 3.163}, "sites": [["Rh", "2e", 0, 0.5, 0.5], ["Mn", "1a", 0, 0, 0], ["In", "1c", 0.5, 0.5, 0]], "relaxed_in": "r²SCAN", "starting_structure": "a calculated one from the Open Quantum Materials Database"}, "values": {"magnetic_order": "ferromagnetic", "kind_of_order_is_decided_in_this_method": true, "net_moment_μB_per_formula_unit": 4.71, "magnetisation_T": 0.9, "site_moments_μB": {"Rh": 0.34, "Mn": 4.07, "In": -0.03}, "spin_polarisation_at_fermi_level_percent": 16, "list_of_orders": [{"order": "parallel spins", "energy_meV_per_magnetic_atom": 0}, {"order": "spins opposed in half of the Mn–Mn pairs at 3.16 Å and half at 4.40 Å", "energy_meV_per_magnetic_atom": 12.1}, {"order": "spins opposed in none of the Mn–Mn pairs at 3.16 Å and half at 4.40 Å", "energy_meV_per_magnetic_atom": 15.6}, {"order": "spins opposed in all of the Mn–Mn pairs at 3.16 Å and half at 4.40 Å", "energy_meV_per_magnetic_atom": 19.9}]}, "ground_state": {"method": "r²SCAN", "program": "dft", "energy_above_hull_meV_per_atom": 24}, "notes_on_the_results": {"notes": ["By their coarse meshes of k-points, the list's energies can be several meV off.", "The crystal lies 24 meV per atom above another structure of this formula, one from the Materials Project in space group Fm-3m.", "This is the lowest state found from ten collinear starts. The list's distances and energies, per Mn, are from rougher runs with fewer k-points, on the structure relaxed from parallel spins. With the two compared states relaxed and with the full k-points, the best other state (spins opposed in none of the pairs at 3.16 Å and half at 4.40 Å) lies 16.7 meV per Mn higher. The list leaves out further states, from +29 up."]}}